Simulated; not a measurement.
{"formula": "Ca2Zr3O8", "space_group": "C2/m", "property": "point defect", "of": {"defect": "Ca on Zr's site", "site": ["Zr", "2a", 0, 0, 0]}, "method": {"name": "r²SCAN supercell at one k-point, searched from several starting structures in PBEsol, relaxed in VASP, given its energies by single points in our DFT code, corrected for its size, and set against HSE06's band edges", "program": "VASP 6.6.1 for the supercells' structures, with our DFT code for their energies, our DFT code for the band edges and the permittivity, and pydefect 0.10.1 for the correction", "known_error": "This sort of defect wasn't checked systematically, but donors' levels deeper than 0.1 eV were 0.4 eV from measured ones on average, and anion vacancies' 0.6 eV, and localised holes were up to 0.8 eV too deep; formation energies were 0.5 eV off for Schottky and Frenkel pairs, nearly all in halides, and a like calculation of neutral oxygen vacancies was 0.8 eV off. All those tests but the oxygen vacancies' had VASP's energies for the supercells, and not our DFT code's. The cells weren't relaxed again in our DFT code, which would usually change the energies only slightly. A capture's relaxation and emission peak are more sensitive to that."}, "notes": ["The remaining notes are on the crystal's structure and ground state.", "The gap in r²SCAN is typically 20 to 30% too narrow, by our tests."], "caution": "Some of these results are doubtful; see the notes after them.", "values": {"host_band_gap_eV": 5.39, "stable_charges": [0, -1, -2], "further_charges_may_be_stable": true, "transition_levels": [{"charges": "0/-1", "above_valence_band_eV": null, "below_conduction_band_eV": null}, {"charges": "-1/-2", "above_valence_band_eV": 1.39, "below_conduction_band_eV": 4.01, "kind": "hole localised at the defect"}], "formation_energy_with_fermi_level_at_valence_band_top_eV": {"0": null, "-1": 4.82, "-2": 6.2}, "formation_energy_with_fermi_level_in_mid_gap_eV": 0.81, "growth_for_these_energies": {"favours_the_defect": "most", "chemical_potentials_from_elements_at_0_K_eV": {"Ca": -5.63, "Zr": -9.04}, "in_equilibrium_with": ["the phases into which the crystal would decompose, in its place", "O₂ gas at 1000 K and 1 bar", "solid Ca₂Zr₇O₁₆ (structure by analogy)", "solid CaZrO₃ from the Materials Project"]}, "opposite_growth": {"chemical_potentials_from_elements_at_0_K_eV": {"Ca": -1.3, "Zr": -0.38}, "in_equilibrium_with": ["the phases into which the crystal would decompose, in its place", "solid Ca₂Zr₇O₁₆ (structure by analogy)", "solid CaZrO₃ from the Materials Project", "solid ZrO (structure by analogy)"], "adds_to_formation_energy_eV": 4.33}, "unpaired_electrons": {"0": null, "-1": 1, "-2": 0}, "capture_of_a_carrier": {"charge_before": -1, "captures": "electron", "zero_phonon_line_eV": 4.01, "relaxation_energy_eV": 1.27, "mean_phonon_energy_meV": 51, "huang_rhys_factor": 25.1, "classical_barrier_to_nonradiative_capture_eV": 1.48, "emission_peak_if_radiative_eV": 2.74, "emission_width_at_300_K_eV": 0.69}}, "structure": {"cell": {"a": 11.301, "b": 6.514, "c": 5.422, "beta": 111.2}, "sites": [["Ca", "4i", 0.2799, 0, 0.849], ["Zr", "2a", 0, 0, 0], ["Zr", "4h", 0, 0.2639, 0.5], ["O", "4i", 0.1017, 0, 0.4138], ["O", "4i", 0.3968, 0, 0.5687], ["O", "8j", 0.1109, 0.2185, 0.8974]], "relaxed_in": "r²SCAN", "starting_structure": "a calculated one from the Open Quantum Materials Database"}, "ground_state": {"method": "r²SCAN", "program": "our DFT code", "energy_above_hull_meV_per_atom": 59, "magnetic_order": "none"}, "notes_on_the_results": {"notes": ["Charges from +2 to −2 were calculated, in a supercell of 65 atoms whose images lie 9.7 Å apart. There, at one mean-value k-point, away from Γ, VASP relaxed 15 defect structures with PBEsol, and then, with r²SCAN, the best at each charge that the defect held. A relaxation stops, often at its first step in the second functional, once it is predicted to gain under 4 meV more in the first or 8 meV in the second, and that gain is counted. One that runs out of steps may have up to 50 meV left. The size correction (after Kumagai and Oba) uses a static permittivity of 10.7 to 19.2 by axis. Of two sites it is on the one that is lowest at a charge of −2, by 0.06 eV in PBEsol. Its other charges were started only there, and on another site its levels may differ.", "Aligned by the mean electrostatic potential, HSE06's valence-band top lies 0.72 eV below r²SCAN's, and its conduction-band bottom 0.36 eV above r²SCAN's, whose gap is 4.32 eV with the supercell's settings. Unless it is said below, a deep level stays put while those edges move, so its depth changes by that edge's shift.", "The formation energies and levels are from single points in our DFT code with r²SCAN, at the same k-point, on the structures that VASP relaxed: the perfect cell's and the defect's at charges of +1, 0, −1 and −2, and also as the trapped hole distorts it. The elements' energies are our DFT code's too, as the chemical potentials are. The structures, the spins, the orbitals that decide which states count and the relaxation that follows a capture are VASP's. So are r²SCAN's own gap and band edges above, and the energy by which the perfect crystal traps a carrier, which therefore compares only roughly with the energies here.", "The level (0/−1) isn't settled, since if the localised hole comes out too deep, it comes out too near the valence band. At the level (−1/−2) the hole is localised on a single O (one with 3 Ca and 1 Zr neighbours). Its energy is taken from the orbital that it empties, in the distorted cell with that orbital filled, since r²SCAN would spread it out, and moves with the valence-band top from r²SCAN to HSE06.", "At a charge of −2, it has 6 O at 2.29 Å, where Zr had 6 O at 2.11 Å. At a charge of 0, it has 6 O at 2.18 to 2.40 Å, where Zr had 6 O at 2.11 Å, and lies 0.5 Å off the site, and 2 O atoms have moved 0.7 Å off their sites, and two O have formed a bond of 1.51 Å. At a charge of −1 the defect has the localised hole. 75% of its orbital is on one O, with 8% on another O nearby. The first O's bond to Zr, of 2.00 Å, lengthens by 0.19 Å, and its 3 bonds to Ca, of 2.28 to 2.37 Å, lengthen by between 0.04 and 0.12 Å.", "These energies put the crystal 59 meV per atom above its competing phases of other formulas, so it is taken as level with them, which narrows the chemical potentials' range or fixes them.", "At a charge of −1 the defect can capture an electron from the conduction-band bottom, which frees 4.01 eV. The atoms then move, by 2.6 amu^½ Å in mass-weighted distance, and give 1.27 eV to phonons, so the emission peaks at 2.74 eV. Of that relaxation, 0.43 eV is the correction for the cell's size, mostly for the ions' polarisation beyond it. The motion and its forces are only those within the cell. By the forces that set off that motion, the phonons' mean energy is 51 meV, and so the Huang–Rhys factor is 25. That makes the band 0.60 eV wide at half its height in the cold, and 0.69 eV at 300 K. The two states' parabolas cross 1.5 eV up, which is the classical barrier to capture without light. Any error in HSE06's gap passes into these energies. Stiff modes rule the phonons' mean energy, so the Huang–Rhys factor is a lower bound. The electron is taken from its band's edge, though by this method it first traps itself in this crystal, by 0.31 eV, which would lower the zero-phonon line by as much. In our tests in GaN, this method's emission peaks were 0.15 to 0.9 eV too low.", "A state at a charge of +1 isn't counted, since this method can't put a further, loosely held hole on the same footing as the trapped first one.", "By this method a hole also traps itself in the perfect crystal, by 0.78 eV, so no more than the rest of its depth binds it to the defect.", "O₂ is taken as no richer than at 1000 K and 1 bar, and all else is at 0 K. With the Fermi level near enough to the conduction-band bottom its energy is below zero, so it would form until it had pushed the Fermi level back. No growth is in equilibrium with so unstable a crystal. Its own atoms' chemical potentials are on average 0.06 eV higher than those that are used, and one element's may be many times that, which would shift the formation energies, but not the levels.", "The charge −1 is stable by only 0.16 eV, which is within this method's error, so it may not be stable at all. This Ca has no valence electron left to give once the defect's charge is −2, so at 0 the further holes are on the host's atoms. Only the nearest neighbours are listed, so longer bonds may be left out. HSE06 often makes so wide a gap too narrow, by a few tenths of an eV or, in the widest, by over 2 eV, so levels may lie further from one edge or both than is given, and one just inside the true gap may be missed. The edges' error also passes into the formation energies of charged states, and of those with a shallow or localised carrier.", "With two or more holes, this defect may have a lower structure than the search found, since two O atoms can then bond, and not every pair was tried. So the values that this is likeliest to change aren't given, and the others are for the structures that were found.", "The remaining notes are on the crystal's structure and ground state.", "Learned potentials relaxed some other structures of this formula and put them higher, and DFT didn't calculate them, so one may still be lower."]}, "run_times": {"this_property": ["Our DFT code, r²SCAN single point, 7 runs: from 6 s (13 atoms, 60 k-points) to 50 s (65 atoms, 1 k-point, spin-polarised, charged cell) on 4 vCPUs (Intel Xeon), summing to 2.5 min.", "Our DFT code, HSE06 single point with band energies (13 atoms, 30 k-points, bands at 6 k-points): 40 s on 16 vCPUs (AMD EPYC).", "Our DFT code, r²SCAN single point with band energies (13 atoms, 135 k-points, bands at 4 k-points): 13 s on 4 vCPUs (Intel Xeon 6975P-C).", "Our DFT code, r²SCAN DFPT Γ-point phonons, permittivity and Born charges with their ground state (13 atoms, 60 k-points, further k-points of its own for the field's response): 16 s on 16 vCPUs (AMD EPYC).", "pydefect, finite-size charge corrections, 22 runs: 2 to 5 s each on 4 vCPUs, summing to 55 s.", "Our DFT code, r²SCAN single point with band energies (13 atoms, 135 k-points, bands at 15 k-points): 42 s on 4 vCPUs (Intel Xeon).", "Its runs, timed or not, include those on the perfect crystal, and any on an element, but not those behind its hull of competing phases."]}}